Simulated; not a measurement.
{"material": "Si₀.₄₆₈₇₅Ge₀.₅₃₁₂₅/Si on Si(110)", "family": "junctions of silicon, germanium and tin", "design": {"substrate": "Si", "face": "110", "first": "Si0.46875Ge0.53125", "second": "Si"}, "junction": "Si₀.₄₆₈₇₅Ge₀.₅₃₁₂₅/Si on Si(110)", "substrate": "Si", "face": "110", "method": "VASP. Each layer is strained to the substrate's lattice and relaxed in r²SCAN+rVV10. Its band edges are HSE06's, plus the shift that spin–orbit coupling gives the valence edge in r²SCAN. A superlattice of the two, relaxed in r²SCAN, lines them up. An alloy's conduction edge is the centre of its lowest unfolded valley. Its valence edge comes from the centre of its cell's three top levels, split again by the standard three-band formula, with its parents' calculated splitting under this strain and the cell's own strength of spin–orbit coupling.", "check_against_measurements": {"summary": "Against 19 measured junctions on (001), the barrier for holes missed by 0.10 eV on average, which passed narrowly. Most were measured by only one laboratory each, 17 have pure silicon as one side, and only three differ in tin, by up to 10%. The four barriers for electrons all join silicon to alloys with at most 35% germanium, so those in germanium-rich or tin alloys are unchecked, as are junctions of germanium with its tin alloys, the (110) face and the gaps.", "properties": {"barrier for holes": {"bar": "met", "least_change_taken_as_resolved": "0.2 eV"}, "barrier for electrons": {"bar": "missed, with only four measured junctions against the six needed, though those were 0.05 eV off on average", "least_change_taken_as_resolved": "0.2 eV"}}}, "limits": "The atoms are at rest and the interfaces abrupt. Each layer is taken as coherent and uniform, whether or not it could be grown so. This method's gaps are mostly too small, by up to about 0.3 eV in cubic III–V compounds, 0.5 in cubic II–VI ones and 0.9 in ZnO, so it can close a narrow gap that is really open. Against the centre of the top levels in cells of 256 atoms, in r²SCAN without spin–orbit coupling, an alloy's valence edge was mostly within 0.04 eV, but up to 0.12 too low in alloys of very unlike anions, whose highest, partly localised level lay up to 0.18 above it. The small cell also mixes the valleys, so the conduction edge can lie 0.3 eV above the cell's lowest level, and is then uncertain by about 0.1.", "definition": "A barrier is the step in energy that a carrier meets in passing from the first layer into the second, as the mean of the superlattice's two interfaces. For electrons it is the second layer's conduction edge less the first's, and for holes the first layer's valence edge less the second's.", "barriers_eV": {"HSE06": {"electrons": -0.115, "holes": 0.545}, "HSE06 with spin–orbit coupling": {"electrons": -0.115, "holes": 0.574}}, "alignment_as_calculated": "of type II, with electrons in the second layer and holes in the first, whose edges lie 0.55 eV apart, though its smaller barrier is near enough to zero for the method's error to change the type", "first_layer": {"material": "Si0.46875Ge0.53125", "cell": "one special quasirandom structure of 32 atoms", "unstrained_a_by_Vegards_law_A": 5.548, "mean_strain_in_plane_percent": -2.09, "strain_along_growth_axis_percent": 0.83, "mean_tensile_stress_in_plane_GPa": -4.1, "mean_bond_lengths_A": {"Ge–Ge": 2.414, "Si–Ge": 2.372, "Si–Si": 2.337}, "band_gap_eV": {"HSE06": 0.708, "HSE06 with spin–orbit coupling": 0.663}, "HSE06_valleys_above_conduction_edge_eV": {"Δ": [0.24, 0.24, 0.0], "X": [0.36, 0.35, 0.01], "L": [0.91, 0.91, 0.54, 0.56], "Γ": [1.74]}, "splitting_of_top_two_valence_bands_from_its_parents_under_this_strain_eV": 0.103, "small_cells_own_highest_level_above_the_valence_edge_eV": -0.004, "structure_before_relaxing": {"cell_A": [[7.682, 0.0, 0.0], [0.0, 10.864, 0.0], [0.0, 0.0, 7.946]], "symbols": ["Ge", "Ge", "Ge", "Ge", "Ge", "Si", "Si", "Si", "Si", "Si", "Si", "Ge", "Si", "Ge", "Si", "Si", "Ge", "Si", "Ge", "Ge", "Ge", "Ge", "Ge", "Si", "Si", "Ge", "Ge", "Ge", "Si", "Si", "Ge", "Si"], "positions_A": [[0.0, 0.0, 0.993], [0.0, 1.358, 2.98], [1.92, 2.716, 2.98], [1.92, 4.074, 0.993], [0.0, 0.0, 4.966], [0.0, 1.358, 6.953], [1.92, 2.716, 6.953], [1.92, 4.074, 4.966], [0.0, 5.432, 0.993], [0.0, 6.79, 2.98], [1.92, 8.148, 2.98], [1.92, 9.506, 0.993], [0.0, 5.432, 4.966], [0.0, 6.79, 6.953], [1.92, 8.148, 6.953], [1.92, 9.506, 4.966], [3.841, 0.0, 0.993], [3.841, 1.358, 2.98], [5.762, 2.716, 2.98], [5.762, 4.074, 0.993], [3.841, 0.0, 4.966], [3.841, 1.358, 6.953], [5.762, 2.716, 6.953], [5.762, 4.074, 4.966], [3.841, 5.432, 0.993], [3.841, 6.79, 2.98], [5.762, 8.148, 2.98], [5.762, 9.506, 0.993], [3.841, 5.432, 4.966], [3.841, 6.79, 6.953], [5.762, 8.148, 6.953], [5.762, 9.506, 4.966]]}, "structure_after_relaxing": {"cell_A": [[7.682, 0.0, 0.0], [0.0, 10.864, 0.0], [0.0, 0.0, 7.911]], "symbols": ["Ge", "Ge", "Ge", "Ge", "Ge", "Si", "Si", "Si", "Si", "Si", "Si", "Ge", "Si", "Ge", "Si", "Si", "Ge", "Si", "Ge", "Ge", "Ge", "Ge", "Ge", "Si", "Si", "Ge", "Ge", "Ge", "Si", "Si", "Ge", "Si"], "positions_A": [[0.014, 0.034, 0.953], [0.004, 1.35, 2.98], [1.948, 2.751, 2.997], [1.919, 4.082, 0.962], [0.012, -0.023, 4.978], [0.028, 1.374, 6.905], [1.894, 2.749, 6.892], [1.919, 4.084, 4.969], [0.012, 5.473, 1.013], [0.03, 6.753, 2.981], [1.894, 8.136, 2.995], [1.921, 9.439, 0.989], [0.01, 5.424, 4.921], [0.024, 6.757, 6.909], [1.947, 8.136, 6.894], [1.921, 9.443, 4.945], [3.828, 0.035, 1.015], [3.836, 1.355, 2.982], [5.732, 2.751, 2.997], [5.761, 4.117, 0.989], [3.83, -0.022, 4.917], [3.814, 1.373, 6.906], [5.791, 2.751, 6.892], [5.761, 4.115, 4.945], [3.828, 5.473, 0.959], [3.812, 6.751, 2.98], [5.791, 8.136, 2.996], [5.762, 9.491, 0.985], [3.83, 5.423, 4.976], [3.815, 6.758, 6.909], [5.731, 8.138, 6.892], [5.762, 9.49, 4.948]]}}, "second_layer": {"material": "Si", "cell": "four atoms", "unstrained_a_by_Vegards_law_A": 5.432, "mean_strain_in_plane_percent": 0.0, "strain_along_growth_axis_percent": -0.0, "mean_tensile_stress_in_plane_GPa": 0.0, "mean_bond_lengths_A": {"Si–Si": 2.352}, "band_gap_eV": {"HSE06": 1.138, "HSE06 with spin–orbit coupling": 1.123}, "HSE06_valleys_above_conduction_edge_eV": {"Δ": [-0.0, -0.0, 0.0], "X": [0.15, 0.15, 0.15], "L": [1.1, 1.1, 1.1, 1.1], "Γ": [2.18]}, "r2SCAN_splitting_of_top_two_valence_bands_eV": 0.0, "structure_before_relaxing": {"cell_A": [[3.841, 0.0, 0.0], [0.0, 5.432, 0.0], [0.0, 0.0, 3.841]], "symbols": ["Si", "Si", "Si", "Si"], "positions_A": [[0.0, 0.0, 0.96], [0.0, 1.358, 2.881], [1.92, 2.716, 2.881], [1.92, 4.074, 0.96]]}, "structure_after_relaxing": {"cell_A": [[3.841, 0.0, 0.0], [0.0, 5.432, 0.0], [0.0, 0.0, 3.841]], "symbols": ["Si", "Si", "Si", "Si"], "positions_A": [[0.0, 0.0, 0.96], [0.0, 1.358, 2.881], [1.92, 2.716, 2.881], [1.92, 4.074, 0.96]]}}, "superlattice_before_relaxing": {"cell_A": [[7.682, 0.0, 0.0], [0.0, 10.864, 0.0], [0.0, 0.0, 31.186]], "symbols": ["Ge", "Ge", "Ge", "Ge", "Ge", "Si", "Si", "Si", "Si", "Si", "Si", "Ge", "Si", "Ge", "Si", "Si", "Ge", "Si", "Ge", "Ge", "Ge", "Ge", "Ge", "Si", "Si", "Ge", "Ge", "Ge", "Si", "Si", "Ge", "Si", "Ge", "Ge", "Ge", "Ge", "Ge", "Si", "Si", "Si", "Si", "Si", "Si", "Ge", "Si", "Ge", "Si", "Si", "Ge", "Si", "Ge", "Ge", "Ge", "Ge", "Ge", "Si", "Si", "Ge", "Ge", "Ge", "Si", "Si", "Ge", "Si", "Si", "Si", "Si", "Si", "Si", "Si", "Si", "Si", "Si", "Si", "Si", "Si", "Si", "Si", "Si", "Si", "Si", "Si", "Si", "Si", "Si", "Si", "Si", "Si", "Si", "Si", "Si", "Si", "Si", "Si", "Si", "Si", "Si", "Si", "Si", "Si", "Si", "Si", "Si", "Si", "Si", "Si", "Si", "Si", "Si", "Si", "Si", "Si", "Si", "Si", "Si", "Si", "Si", "Si", "Si", "Si", "Si", "Si", "Si", "Si", "Si", "Si", "Si", "Si"], "positions_A": [[0.014, 0.034, 0.953], [0.004, 1.35, 2.98], [1.948, 2.751, 2.997], [1.919, 4.082, 0.962], [0.012, 10.841, 4.978], [0.028, 1.374, 6.905], [1.894, 2.749, 6.892], [1.919, 4.084, 4.969], [0.012, 5.473, 1.013], [0.03, 6.753, 2.981], [1.894, 8.136, 2.995], [1.921, 9.439, 0.989], [0.01, 5.424, 4.921], [0.024, 6.757, 6.909], [1.947, 8.136, 6.894], [1.921, 9.443, 4.945], [3.828, 0.035, 1.015], [3.836, 1.355, 2.982], [5.732, 2.751, 2.997], [5.761, 4.117, 0.989], [3.83, 10.842, 4.917], [3.814, 1.373, 6.906], [5.791, 2.751, 6.892], [5.761, 4.115, 4.945], [3.828, 5.473, 0.959], [3.812, 6.751, 2.98], [5.791, 8.136, 2.996], [5.762, 9.491, 0.985], [3.83, 5.423, 4.976], [3.815, 6.758, 6.909], [5.731, 8.138, 6.892], [5.762, 9.49, 4.948], [0.014, 0.034, 8.864], [0.004, 1.35, 10.891], [1.948, 2.751, 10.908], [1.919, 4.082, 8.873], [0.012, 10.841, 12.889], [0.028, 1.374, 14.816], [1.894, 2.749, 14.803], [1.919, 4.084, 12.88], [0.012, 5.473, 8.924], [0.03, 6.753, 10.892], [1.894, 8.136, 10.906], [1.921, 9.439, 8.9], [0.01, 5.424, 12.832], [0.024, 6.757, 14.82], [1.947, 8.136, 14.804], [1.921, 9.443, 12.855], [3.828, 0.035, 8.926], [3.836, 1.355, 10.893], [5.732, 2.751, 10.908], [5.761, 4.117, 8.9], [3.83, 10.842, 12.828], [3.814, 1.373, 14.817], [5.791, 2.751, 14.803], [5.761, 4.115, 12.856], [3.828, 5.473, 8.87], [3.812, 6.751, 10.891], [5.791, 8.136, 10.907], [5.762, 9.491, 8.896], [3.83, 5.423, 12.887], [3.815, 6.758, 14.82], [5.731, 8.138, 14.803], [5.762, 9.49, 12.858], [0.0, 0.0, 16.782], [0.0, 1.358, 18.702], [1.92, 2.716, 18.702], [1.92, 4.074, 16.782], [0.0, 0.0, 20.623], [0.0, 1.358, 22.543], [1.92, 2.716, 22.543], [1.92, 4.074, 20.623], [0.0, 0.0, 24.464], [0.0, 1.358, 26.384], [1.92, 2.716, 26.384], [1.92, 4.074, 24.464], [0.0, 0.0, 28.305], [0.0, 1.358, 30.225], [1.92, 2.716, 30.225], [1.92, 4.074, 28.305], [0.0, 5.432, 16.782], [0.0, 6.79, 18.702], [1.92, 8.148, 18.702], [1.92, 9.506, 16.782], [0.0, 5.432, 20.623], [0.0, 6.79, 22.543], [1.92, 8.148, 22.543], [1.92, 9.506, 20.623], [0.0, 5.432, 24.464], [0.0, 6.79, 26.384], [1.92, 8.148, 26.384], [1.92, 9.506, 24.464], [0.0, 5.432, 28.305], [0.0, 6.79, 30.225], [1.92, 8.148, 30.225], [1.92, 9.506, 28.305], [3.841, 0.0, 16.782], [3.841, 1.358, 18.702], [5.762, 2.716, 18.702], [5.762, 4.074, 16.782], [3.841, 0.0, 20.623], [3.841, 1.358, 22.543], [5.762, 2.716, 22.543], [5.762, 4.074, 20.623], [3.841, 0.0, 24.464], [3.841, 1.358, 26.384], [5.762, 2.716, 26.384], [5.762, 4.074, 24.464], [3.841, 0.0, 28.305], [3.841, 1.358, 30.225], [5.762, 2.716, 30.225], [5.762, 4.074, 28.305], [3.841, 5.432, 16.782], [3.841, 6.79, 18.702], [5.762, 8.148, 18.702], [5.762, 9.506, 16.782], [3.841, 5.432, 20.623], [3.841, 6.79, 22.543], [5.762, 8.148, 22.543], [5.762, 9.506, 20.623], [3.841, 5.432, 24.464], [3.841, 6.79, 26.384], [5.762, 8.148, 26.384], [5.762, 9.506, 24.464], [3.841, 5.432, 28.305], [3.841, 6.79, 30.225], [5.762, 8.148, 30.225], [5.762, 9.506, 28.305]]}, "superlattice_after_relaxing": {"cell_A": [[7.682, 0.0, 0.0], [0.0, 10.864, 0.0], [0.0, 0.0, 31.186]], "symbols": ["Ge", "Ge", "Ge", "Ge", "Ge", "Si", "Si", "Si", "Si", "Si", "Si", "Ge", "Si", "Ge", "Si", "Si", "Ge", "Si", "Ge", "Ge", "Ge", "Ge", "Ge", "Si", "Si", "Ge", "Ge", "Ge", "Si", "Si", "Ge", "Si", "Ge", "Ge", "Ge", "Ge", "Ge", "Si", "Si", "Si", "Si", "Si", "Si", "Ge", "Si", "Ge", "Si", "Si", "Ge", "Si", "Ge", "Ge", "Ge", "Ge", "Ge", "Si", "Si", "Ge", "Ge", "Ge", "Si", "Si", "Ge", "Si", "Si", "Si", "Si", "Si", "Si", "Si", "Si", "Si", "Si", "Si", "Si", "Si", "Si", "Si", "Si", "Si", "Si", "Si", "Si", "Si", "Si", "Si", "Si", "Si", "Si", "Si", "Si", "Si", "Si", "Si", "Si", "Si", "Si", "Si", "Si", "Si", "Si", "Si", "Si", "Si", "Si", "Si", "Si", "Si", "Si", "Si", "Si", "Si", "Si", "Si", "Si", "Si", "Si", "Si", "Si", "Si", "Si", "Si", "Si", "Si", "Si", "Si", "Si", "Si"], "positions_A": [[0.005, 0.032, 0.958], [0.001, 1.351, 2.985], [1.949, 2.754, 2.996], [1.921, 4.089, 0.958], [0.013, 10.84, 4.985], [0.029, 1.371, 6.915], [1.893, 2.746, 6.9], [1.919, 4.08, 4.976], [0.005, 5.484, 0.995], [0.028, 6.746, 2.979], [1.894, 8.134, 3.006], [1.921, 9.448, 1.008], [0.011, 5.422, 4.923], [0.025, 6.756, 6.912], [1.947, 8.135, 6.903], [1.921, 9.439, 4.954], [3.836, 0.045, 0.989], [3.838, 1.352, 2.972], [5.731, 2.755, 2.997], [5.762, 4.096, 0.964], [3.829, 10.841, 4.913], [3.813, 1.37, 6.908], [5.792, 2.749, 6.897], [5.761, 4.115, 4.949], [3.838, 5.474, 0.967], [3.812, 6.746, 2.992], [5.791, 8.135, 2.999], [5.76, 9.469, 0.969], [3.828, 5.42, 4.987], [3.814, 6.756, 6.918], [5.73, 8.138, 6.897], [5.762, 9.49, 4.95], [0.014, 0.035, 8.879], [0.003, 1.351, 10.91], [1.949, 2.754, 10.926], [1.919, 4.079, 8.883], [0.013, 10.842, 12.911], [0.027, 1.353, 14.86], [1.894, 2.745, 14.842], [1.919, 4.078, 12.907], [0.012, 5.471, 8.926], [0.031, 6.746, 10.895], [1.893, 8.132, 10.914], [1.921, 9.437, 8.909], [0.011, 5.424, 12.838], [0.025, 6.761, 14.822], [1.947, 8.155, 14.827], [1.921, 9.438, 12.862], [3.828, 0.035, 8.934], [3.835, 1.355, 10.903], [5.731, 2.753, 10.924], [5.761, 4.114, 8.908], [3.829, 10.842, 12.838], [3.814, 1.352, 14.847], [5.791, 2.748, 14.835], [5.761, 4.112, 12.879], [3.828, 5.471, 8.878], [3.81, 6.746, 10.902], [5.792, 8.132, 10.921], [5.762, 9.488, 8.907], [3.829, 5.426, 12.903], [3.816, 6.761, 14.836], [5.732, 8.159, 14.842], [5.762, 9.486, 12.875], [0.009, 0.003, 16.778], [0.002, 1.359, 18.698], [1.921, 2.713, 18.702], [1.919, 4.068, 16.783], [-0.001, 0.001, 20.616], [0.001, 1.361, 22.533], [1.921, 2.719, 22.533], [1.921, 4.078, 20.615], [0.001, 0.0, 24.45], [0.0, 1.357, 26.368], [1.92, 2.714, 26.368], [1.921, 4.076, 24.453], [-0.0, -0.001, 28.286], [0.002, 1.38, 30.181], [1.92, 2.719, 30.186], [1.921, 4.081, 28.28], [0.006, 5.421, 16.801], [0.002, 6.796, 18.703], [1.92, 8.15, 18.692], [1.922, 9.498, 16.764], [-0.001, 5.434, 20.62], [0.0, 6.791, 22.54], [1.921, 8.148, 22.533], [1.921, 9.509, 20.613], [0.001, 5.434, 24.462], [0.0, 6.795, 26.383], [1.921, 8.151, 26.378], [1.921, 9.507, 24.454], [-0.0, 5.43, 28.301], [0.0, 6.788, 30.224], [1.922, 8.13, 30.203], [1.921, 9.51, 28.3], [3.834, -0.01, 16.805], [3.839, 1.36, 18.709], [5.761, 2.714, 18.701], [5.761, 4.095, 16.803], [3.842, 0.0, 20.624], [3.841, 1.361, 22.54], [5.762, 2.718, 22.537], [5.762, 4.075, 20.618], [3.841, 0.001, 24.456], [3.841, 1.358, 26.375], [5.762, 2.714, 26.37], [5.762, 4.077, 24.455], [3.842, -0.0, 28.295], [3.84, 1.378, 30.195], [5.762, 2.719, 30.193], [5.762, 4.077, 28.283], [3.832, 5.432, 16.774], [3.84, 6.795, 18.691], [5.763, 8.15, 18.699], [5.762, 9.527, 16.797], [3.842, 5.434, 20.611], [3.841, 6.791, 22.534], [5.762, 8.148, 22.537], [5.762, 9.506, 20.62], [3.841, 5.434, 24.456], [3.841, 6.794, 26.376], [5.762, 8.151, 26.372], [5.762, 9.508, 24.453], [3.842, 5.429, 28.291], [3.84, 6.788, 30.21], [5.76, 8.128, 30.189], [5.762, 9.509, 28.29]]}, "run_times": ["r²SCAN+rVV10 relaxation of a strained layer in VASP, 2 runs (4 to 32 atoms): 40 to 1,202 s each on 16 vCPUs (Intel Xeon).", "r²SCAN and HSE06 levels of a strained layer in VASP, 2 runs (4 to 32 atoms): 31 to 2,707 s each on 16 vCPUs (AMD EPYC, Intel Xeon).", "r²SCAN levels of a strained layer, without and with spin–orbit coupling, in VASP, 2 runs (4 to 32 atoms): 21 to 528 s each on 16 vCPUs (Intel Xeon).", "r²SCAN relaxation of the superlattice in VASP (128 atoms): 842 s on 60 vCPUs (AMD EPYC)."]}